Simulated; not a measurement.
{"formula": "SrCaO2", "space_group": "R-3m", "property": "surface energy and band edges", "of": {"face": "(1 0 -1 4)", "termination": "SrCaO2, with SrCaO2 at 2.49 Å beneath it as cut"}, "method": {"name": "r²SCAN on a slab, with HSE06 for the band edges that are marked so", "program": "dft", "known_error": "In our tests on ten faces, ionisation energies were on average 0.4 eV off in HSE06 and 0.8 in r²SCAN, and up to 1.1 and 1.7 too low (MgO), and seven faces' affinities 0.3 and 0.4 eV off on average, and up to 0.9 and 1.2; the surface energy is untested."}, "notes": ["The band edges are the crystal's own, and leave out the face's states in the gap.", "The cut breaks 8.1 Ca–O (2.44 Å) and 8.1 Sr–O (2.54 Å) bonds per nm², for the two new faces together.", "The slab is bare and stoichiometric. A learned potential (PET-OMat) chose its cut and starting positions, from which r²SCAN relaxed it, with its middle held. A reconstruction may have been missed.", "The remaining notes are on the crystal's structure and ground state.", "The gap in r²SCAN is typically 20 to 30% too narrow, by our tests."], "caution": "Some of these results are doubtful; see the notes after them.", "values": {"surface_energy_J_per_m2": 0.67, "ionisation_energy_eV": 4.09, "electron_affinity_eV": 0.19, "ionisation_energy_hse06_eV": 4.7, "electron_affinity_hse06_eV": -0.24, "gap_at_face_eV": 3.17, "filled_surface_states_above_valence_top_eV": 0.17, "empty_surface_states_below_conduction_bottom_eV": 0.56, "tensile_surface_stress_averaged_over_directions_N_per_m": 1.9, "outer_atoms_move_out_from_slab_middle_A": {"O": -0.07, "Sr": 0.06, "Ca": -0.11}}, "structure": {"cell": {"a": 3.517, "c": 17.289}, "sites": [["Sr", "3a", 0, 0, 0], ["Ca", "3b", 0, 0, 0.5], ["O", "6c", 0, 0, 0.2452]], "relaxed_in": "r²SCAN", "starting_structure": "a calculated one from the Alexandria database", "slab": {"atoms": 36, "thickness_A": 22.4, "surface_cell": {"a": 3.52, "b": 7.05, "gamma": 90.0}}}, "ground_state": {"method": "r²SCAN", "program": "dft", "energy_above_hull_meV_per_atom": 28, "magnetic_order": "none"}, "notes_on_the_results": {"notes": ["The lowest of the face's empty states lies only 0.75 eV under the vacuum level, and so may reach well outside the face.", "The remaining notes are on the crystal's structure and ground state.", "Learned potentials relaxed some other structures of this formula and put them higher, and DFT didn't calculate them, so one may still be lower."]}, "run_times": {"this_property": ["The learned potential PET-OMat, first guess at the structure, which DFT may not use (4 atoms): 9 s on 4 vCPUs (AMD EPYC).", "The learned potential PET-OMat, screening and relaxations of candidate slabs, 3 runs (at most 128 atoms): from 30 s (1 face) to 1.8 min (13 faces) on 16 vCPUs (AMD EPYC), summing to 2.9 min.", "r²SCAN relaxation in a fixed cell, 8 runs (cell with vacuum): from 9 s (24 atoms, 15 k-points, 4 steps) to 51 s (80 atoms, 6 k-points, 5 steps) on 16 vCPUs (AMD EPYC), summing to 3.6 min.", "r²SCAN single point, 6 runs: from 7 s (4 atoms, 180 k-points) to 33 s (40 atoms, 4 k-points, cell with vacuum) on 4 vCPUs (AMD EPYC), summing to 1.7 min.", "r²SCAN single point, 9 runs (cell with vacuum): from 13 s (36 atoms, 18 k-points) to 48 s (80 atoms, 9 k-points) on 16 vCPUs (AMD EPYC), summing to 4.2 min.", "r²SCAN single point with band energies, 4 runs (cell with vacuum): from 31 s (36 atoms, 18 k-points, bands at 28 k-points) to 78 s (80 atoms, 9 k-points, bands at 17 k-points) on 16 vCPUs (AMD EPYC), summing to 3.8 min.", "r²SCAN single point with band energies (4 atoms, 108 k-points, bands at 1 k-point): 4 s on 4 vCPUs (AMD EPYC).", "HSE06 single point (4 atoms, 108 k-points): 6 s on 16 vCPUs (AMD EPYC).", "HSE06 single point, 4 runs (cell with vacuum): from 2.5 min (24 atoms, 8 k-points) to 56 min (56 atoms, 4 k-points) on 16 vCPUs (AMD EPYC), summing to 87 min.", "Together these used 27 vCPU-hours.", "These runs were for 4 cuts of its faces together."]}}